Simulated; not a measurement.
{"formula": "SrAgSi", "space_group": "P-6m2", "property": "optical response and colour of a metal", "method": {"name": "r²SCAN", "program": "dft", "known_error": "In our tests on 21 metals, its reflectance near 633 nm missed the measured one by 4 percentage points in the median, but by 19 to 28 in copper, TiN and AuAl₂, and in an earlier test by 38 in VN."}, "notes": ["The spectrum is that of independent particles, without local fields or spin–orbit coupling. The free electrons' damping isn't calculated, but taken as 0.1 eV. The transitions between bands are smeared by 0.1 eV, and their lifetimes, which would smooth peaks and dips, are left out.", "r²SCAN puts the filled d bands of Ag too high, so any transitions from them begin too low, in a true metal by some tenths of an eV.", "The lowest plasmon is taken as the first energy at which ε₁ rises through zero with an ε₂ under 2, or under 5 if that zero is sharp. The strongest peak of energy loss can lie far higher."], "structure": {"cell": {"a": 4.376, "c": 4.541}, "sites": [["Sr", "1a", 0, 0, 0], ["Ag", "1d", "1/3", "2/3", 0.5], ["Si", "1f", "2/3", "1/3", 0.5]], "relaxed_in": "r²SCAN", "starting_structure": "a calculated one from the Alexandria database"}, "values": {"unscreened_plasma_energy_of_free_electrons_eV": 4.71, "least_unscreened_plasma_energy_over_polarisations_eV": 3.26, "polarisation_of_plasmon_and_onset": "across c", "lowest_plasmon_eV": 3.18, "interband_onset_eV": null, "width_of_clear_window_above_plasmon_eV": 0.0, "reflectance_percent": {"450 nm": 55, "550 nm": 63, "633 nm": 56, "650 nm": 53}, "permittivity_at_633_nm": {"ε1": -4.4, "ε2": 15}, "interband_ε2": {"0.5 eV": 2.1, "0.75 eV": 4.1, "1 eV": 17, "1.25 eV": 15, "1.5 eV": 15, "2 eV": 13, "3 eV": 2.9, "5 eV": 5.4}, "plasmonic_quality_−ε1/ε2_at_633_nm": 0.3, "colour_CIELAB": {"L*": 83, "a*": -5, "b*": 6, "C*": 8}, "sunlight_absorbed_by_an_opaque_piece_percent": 45, "daylight_through_a_10_nm_film_percent": 35, "width_of_hyperbolic_range_eV": 0.05, "absorption_of_a_small_sphere_in_water_um2_per_um3": {"400 to 700 nm": 38, "700 to 1350 nm": 7.0}, "mean_interband_ε2_from_800_to_2500_nm": 11}, "ground_state": {"method": "r²SCAN", "program": "dft", "energy_above_hull_meV_per_atom": 97, "magnetic_order": "none"}, "notes_on_the_results": {"notes": ["A reflectance is a flat surface's at normal incidence, and the colour is that of its mirror reflection in daylight. They and ε are means over polarisations. The film is free-standing, and the sunlight is AM1.5G. The sphere is far smaller than the wavelength, and a value for a range is a mean over photon energy.", "The crystal is so anisotropic that the film is calculated from the whole tensor of ε, and not from its mean. The film's value is the daylight that passes through flat grains which are much wider than the wavelength, averaged over all their orientations, for unpolarised light that falls face on. A single crystal 10 nm thick would pass 31 to 39%, depending on its orientation. A film whose grains are far smaller than its thickness would pass 36%, by Bruggeman's effective medium. We haven't tested either model of the grains against a measured film, and grains of a size between them can give a value outside both.", "The free electrons' plasma energy is 4.71 eV (5.3 across c and 3.3 along c). The plasmon is given for light polarised across c, where the crystal conducts best. With the transitions between bands, the lowest plasmon lies at 3.18 eV, where that polarisation's ε₁ rises through zero and ε₂, with the free electrons' part, is 1.1. By axis, the lowest plasmons are: 3.18 eV across c and 1.07 eV along c.", "Up to 8 eV, the mean ε₂ of the transitions between bands has local peaks of 17 at 1.1 eV and 9.5 at 3.8 eV. For light polarised across c, the ε₂ of the transitions between bands is already over 1 at 0.3 eV, the lowest energy that is looked at, so no onset is given. It is over 1 at the plasmon, so no clear window, in which it would stay under 1, opens there.", "At 633 nm, by axis, ε is −13 + 19i across c and 12 + 5.0i along c. Depending on the polarisation, it reflects 68% across c and 33% along c, a contrast of 35 points.", "Between 0.5 and 5 eV, a small sphere of it in water absorbs with its most prominent peak at 2.88 eV, where its cross-section for each volume is 111 μm² per μm³ and ε is −3.1 + 1.9i for the polarisation that absorbs most. The sphere's plasmon needs ε₁ near −3.5 and a small ε₂.", "From 2.04 eV to 2.09 eV the crystal is hyperbolic: ε₁ is negative for one polarisation and positive for another, and in both larger in size than ε₂. The loss matters least at 2.07 eV, where ε is −15 + 13i across c and 12 + 10i along c. Its lower end is set by the negative ε₁, and just beyond it ε is −15 + 15i across c. Its upper end is set by the positive ε₁, and just beyond it ε is 11 + 11i along c."]}, "run_times": {"this_property": ["r²SCAN single point with independent-particle optics (3 atoms, 10×10×10 k-mesh, 44 bands, k·p interpolation between the k-points): 35 s on 4 vCPUs (Intel Xeon)."]}}